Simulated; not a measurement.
{"fragment": "Ru(C6H6)(chd)", "formula": "RuC12H14", "covered_by": "H*, 12 in the cell, or 7.5 a nm²", "abbreviations": {"chd": "1,3-cyclohexadiene, C6H8", "C6H6": "benzene, C6H6"}, "face": "Ru(0001)", "about": "Part of a network of reactions for the thermal atomic layer deposition of Ru on itself. The slab was cut from the crystal at rev-vdW-DF2's lattice (a = 2.711, c = 4.276 Å), and is 6.4 Å thick, with its lowest 50% of atoms held. In rev-vdW-DF2's tests of this slab with Cl, CO and an adatom, a finer k-mesh than the energies' moved an energy of adsorption by up to 0.01 eV (0.5%), a wider cell (where the site was the same) by 0.01 eV (0.6%), and more held layers by 0.07 eV (3.3%), where the percentages are of those energies' mean size.", "method": "Plane-wave PAW DFT in our DFT code. rev-vdW-DF2 made the structures and vibrations, from starts that learned potentials proposed, and r²SCAN+rVV10, optB88-vdW and RPBE are single points on those structures. optB88-vdW is close kin to rev-vdW-DF2, so their agreement shows little. RPBE has no dispersion, so it binds large fragments too weakly, to the slab and to each other. A star marks what is adsorbed. Energies are electronic, with no zero-point energy unless they say so. PET-MAD ran with D3 dispersion. The slab is Ru100, with its lowest 50 atoms held, in a cell of 1.59 nm² by 27.5 Å, with a dipole correction. Its k-mesh is 2×2 shifted for structures and 3×3 shifted for energies, which are extrapolated from a Gaussian smearing of 0.2 eV. Each energy had a search for lower electronic states. rev-vdW-DF2's also tested for a magnet, and the other methods have spin only where it found one. In a bond or a structure the slab's atoms are marked (s) and the layer's (l), and z is from the slab's highest atom under the layer alone. Atoms count as bonded within 1.22 times the sum of their covalent radii plus 0.1 Å, and hollows of different stacking aren't told apart. Wavenumbers are with the slab held still, so by the reduced mass the stretch of a bond to one of its atoms is too low, by up to about half where that atom is much the lighter. The layer is held still too, so the stretch of a heavy atom's bond to one of its light atoms can be several times too low. The layer's copies are spectators, and whatever the equation names is added to them. Every structure has that same count, which stay whole on the slab but are arranged anew, and its energy is taken against the layer alone, as its own search arranged it, which needn't be the lowest way. What is added can squeeze the spectators into the rest of a small cell, which can cost more than on a wide face at this coverage. Only a metal atom that is added, bare or in a complex, may bond to spectators, and not if one of its ligands is their like. Any other bond to one counts as another species, and so as another step. Whether such a layer would form, or last at a process's temperature, isn't tested here.", "the_layer_alone_in_rev-vdW-DF2": {"copies_by_their_bonds": {"H to 3 Ru": 12}}, "known_errors": ["Against 9 binding energies of H, O and small molecules on Ru, Rh and Ir, derived from measurements, the mean absolute error was 0.33 eV (29% of the mean size) in rev-vdW-DF2, 0.49 (43%) in r²SCAN+rVV10, 0.33 (29%) in optB88-vdW and 0.29 (25%) in RPBE. In rev-vdW-DF2, all of them were too strong. RPBE's error is mostly that of NH₃ and two alkanes, which it binds too weakly or not at all. In rev-vdW-DF2, 7 differences between them of over 0.2 eV (0.61 on average) were 25% off, and 100% had the right sign. So rev-vdW-DF2 missed our pass mark (0.2 eV and 25%, with differences under 50% off and 85% right in sign). Trends between faces are barely tested. No measured case had a halogen, a precursor or a large ligand, or was on Mo or a compound.", "In all 26 whole reactions that were checked against tabulated enthalpies (of metal halides, carbonyls and RuO₄), all four methods put the way from the gaseous precursor to the film too far uphill, by a mean 1.6 to 1.9 eV a molecule (47% to 57% of the mean size). Their spread doesn't show this error, and how it's shared among the steps is unknown.", "That check is of clean faces. Among spectators only two values were checked, water's binding among O on Ru and CO's barrier to burning among O on Rh (with 0.44 of a layer, against the measured 0.5), and the mean absolute error was 0.18 eV (20% of the mean size) in rev-vdW-DF2, 0.33 (37%) in r²SCAN+rVV10, 0.18 (21%) in optB88-vdW and 0.27 (30%) in RPBE. These are too few for a pass.", "A lower arrangement may exist. A fragment that is no step's reactant has seldom had such a start.", "Of 161 random states and tops on covered faces, a search twice as long from another seed found one lower by over 0.1 eV for 29 (18%), by 1.12 eV at most, and only a higher one for 25. It found one for 1 of the 2 that had none.", "In 14 random cases with no spin in the narrower cells, VASP's r²SCAN+rVV10 gave the saddles' heights over their two ends within 0.008 eV of this program's on average (1.0% of their mean size), and 0.04 eV at worst."], "search": "The learned potential PET-MAD relaxed 56 starts, and then 32 changes to the lowest. The starts brought the free molecule down onto the layer or into a hole in it, or took its poses from the clean face, so a lower form may lie behind a barrier. Another learned potential relaxed the lowest again. DFT relaxed 5 of the proposed structures.", "reaction": "Ru(C6H6)(chd)(g) → Ru(C6H6)(chd)*", "its_energy_eV": {"covered": {"rev-vdW-DF2": -1.61, "r²SCAN+rVV10": -1.99, "optB88-vdW": -1.54, "RPBE": 0.4, "range": "2.39 eV, 173% of their mean size (0.45 eV without RPBE)", "signs": "differ, but only by RPBE's"}, "clean": {"rev-vdW-DF2": -1.76, "r²SCAN+rVV10": -2.15, "optB88-vdW": -1.65, "RPBE": 0.2}}, "rise_from_the_clean_face_eV": {"rev-vdW-DF2": 0.15, "r²SCAN+rVV10": 0.16, "optB88-vdW": 0.11, "RPBE": 0.2, "range": "0.09 eV, 58% of their mean size (0.05 eV without RPBE)", "signs": "agree"}, "in_rev-vdW-DF2": {"bonded": "C to 1 Ru (×4)", "bonded_on_the_clean_face": "C to 1 Ru (×3)", "bonds_to_the_slab_Å": {"C18–Ru(s)": [2.27], "C20–Ru(s)": [2.5], "C22–Ru(s)": [2.24], "C26–Ru(s)": [2.3]}, "own_bonds_Å": {"Ru1–C2": 2.12, "Ru1–C4": 2.13, "C2–C4": 1.43, "Ru1–C6": 2.15, "C4–C6": 1.44, "C6–C8": 1.52, "C8–C11": 1.54, "Ru1–C14": 2.14, "C2–C14": 1.44, "C11–C14": 1.52, "Ru1–C16": 2.12, "Ru1–C18": 2.32, "C16–C18": 1.45, "Ru1–C20": 2.32, "C18–C20": 1.46, "Ru1–C22": 2.29, "C20–C22": 1.46, "Ru1–C24": 2.29, "C22–C24": 1.46, "Ru1–C26": 2.31, "C16–C26": 1.45, "C24–C26": 1.46}, "bader_charge_e": 0.0, "bader_charges_e": {"Ru1": 0.66, "C2": -0.1, "C4": -0.1, "C6": -0.11, "C8": 0.06, "C11": 0.06, "C14": -0.1, "C16": -0.09, "C18": -0.15, "C20": -0.16, "C22": -0.19, "C24": -0.15, "C26": -0.16}, "work_function_eV": {"the_layer_alone": 5.31, "with_it": 4.07}, "wavenumbers_cm-1": "37 43 62 67 80 87 97 125 144 184 219 258 280 368 383 392 425 426 444 514 514 554 556 572 614 716 782 785 795 817 829 845 854 864 867 874 884 895 919 922 932 956 984 995 1005 1054 1066 1075 1096 1104 1126 1164 1223 1239 1267 1288 1299 1312 1345 1350 1371 1375 1382 1412 1415 1438 1450 2899 2912 2956 2974 3018 3028 3030 3054 3061 3065 3066 3071 3075 3079", "to_the_nearest_spectators_Å": ["H25–H(l) 2.45", "H25–H(l) 2.50", "H17–H(l) 2.53"], "structure_Å": "Ru1 0.00 0.00 4.04; C2 -0.34 1.00 5.88; H3 -0.86 1.96 5.91; C4 -1.05 -0.24 5.87; H5 -2.15 -0.26 5.89; C6 -0.24 -1.40 5.65; H7 -0.77 -2.33 5.44; C8 1.10 -1.55 6.35; H9 0.93 -1.93 7.38; H10 1.69 -2.32 5.84; C11 1.86 -0.21 6.38; H12 2.08 0.10 7.41; H13 2.84 -0.32 5.88; C14 1.08 0.88 5.67; H15 1.62 1.81 5.48; C16 -1.29 0.82 2.57; H17 -2.20 1.39 2.77; C18 -1.39 -0.60 2.28; H19 -2.31 -1.13 2.57; C20 -0.15 -1.36 2.17; H21 -0.19 -2.44 2.35; C22 1.15 -0.71 2.19; H23 2.05 -1.28 2.46; C24 1.17 0.75 2.23; H25 2.13 1.25 2.41; C26 -0.05 1.53 2.31; H27 0.02 2.58 2.59; Ru(s) -1.28 -0.79 0.02; Ru(s) 1.45 -0.76 -0.03; Ru(s) 0.09 1.60 0.01; H(l) 2.79 3.17 1.04; H(l) 4.17 0.78 1.04; H(l) -2.62 3.17 1.03"}, "run_times": ["a search for a fragment's layers with the learned potential PET-MAD (138 atoms): 2,236 s on 16 vCPUs (AMD EPYC).", "anneals by molecular dynamics, and relaxations with a learned potential, and not DFT (112 atoms): 96 s on one shared H100.", "relaxations with a learned potential, and not DFT, 2 runs (112 to 139 atoms): 1 to 2 s each on one shared H100.", "rev-vdW-DF2 relaxation of a slab in our DFT code, 9 runs (112 to 139 atoms): 59 to 2,144 s each on 16 vCPUs (AMD EPYC).", "rev-vdW-DF2 single point on a slab in our DFT code, with a search for lower electronic states, 4 runs (112 to 139 atoms): 43 to 1,394 s each on 16 vCPUs (AMD EPYC).", "a search for a fragment's poses with the learned potential PET-MAD (127 atoms): 364 s on 16 vCPUs (AMD EPYC).", "a search for a fragment's poses among spectators with the learned potential PET-MAD, 2 runs (139 atoms): 275 to 411 s each on 16 vCPUs (AMD EPYC).", "r²SCAN+rVV10 single point on a slab in our DFT code, with a search for lower electronic states, 2 runs (112 to 139 atoms): 320 to 573 s each on 16 vCPUs (AMD EPYC).", "optB88-vdW single point on a slab in our DFT code, with a search for lower electronic states, 2 runs (112 to 139 atoms): 93 to 233 s each on 16 vCPUs (AMD EPYC).", "RPBE single point on a slab in our DFT code, with a search for lower electronic states, 2 runs (112 to 139 atoms): 63 to 118 s each on 16 vCPUs (AMD EPYC).", "rev-vdW-DF2 force constants of an adsorbate by finite differences in our DFT code, 5 runs (139 atoms): 1,515 to 2,104 s each on 16 vCPUs (AMD EPYC)."]}